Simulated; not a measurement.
{"formula": "La8GaBi5", "space_group": "I-4", "property": "relaxed structure and formation energy", "method": {"name": "r²SCAN+rVV10", "program": "our DFT code", "known_error": "On compounds with a large volume per atom in our tests, it missed measured formation enthalpies by 0.06 eV per atom and volumes by 1.7% on average. Its competing phases and elements may have used any of our builds. Put on one zero, their energies agreed within 0.13 meV per atom in nine of ten, but about one magnetic run in fifty ended in another state."}, "notes": ["A learned potential took the relaxation's first steps, and DFT finished it. No distortion of lower symmetry was looked for, except any that an order of spins or orbitals brings, so the crystal may be unstable against one.", "The hull is built from a list of measured and predicted phases of these elements, in the same method. Most of those were relaxed by a learned potential and then loosely by DFT, which in a few left the potential's cell as it was.", "Without spin–orbit coupling, which lowers free atoms of Tl, Pb, Bi and Po, the cohesive energy is too high.", "The states at the Fermi level are averaged over about 0.1 eV.", "A label such as La1 counts that element's sites, in the structure's order.", "The formation energy is relative to double hcp La, α-Ga and rhombohedral Bi.", "Our list of phases has no other structure of this formula, so none was compared."], "caution": "Some of these results are doubtful; see the notes after them.", "values": {"formation_energy_eV_per_atom": -1.038, "energy_above_hull_meV_per_atom": 19, "cohesive_energy_eV_per_atom": 4.58, "band_gap_eV": 0.0, "states_at_fermi_level_per_eV_per_atom": 0.73, "unenhanced_sommerfeld_coefficient_mJ_per_K2_per_mol_of_atoms": 1.71, "density_g_per_cm3": 7.88, "volume_Å3_per_atom": 33.52, "magnetic_order": "ferromagnetic", "kind_of_order_is_decided_in_this_method": true, "net_moment_μB_per_formula_unit": 3.59, "formation_energy_with_spin_orbit_eV_per_atom": -1.023, "band_gap_with_spin_orbit_eV": 0.0, "states_at_fermi_level_with_spin_orbit_per_eV_per_atom": 0.7, "dimensions_of_bonding": 3, "is_polar": false, "nearest_neighbours_Å": {"La–Ga": 3.1, "La–Bi": 3.25}, "neighbours": {"La1": "5 Bi at 3.25 to 3.56 Å, 1 Ga at 3.48 Å and 3 La (1 at 3.67, 1 at 3.72 and 1 at 3.81 Å)", "La2": "1 Ga at 3.10 Å, 5 Bi at 3.27 to 3.60 Å and 2 La at 3.67 and 3.81 Å", "Ga": "8 La (4 at 3.10 and 4 at 3.48 Å)", "Bi1": "8 La (4 at 3.25 and 4 at 3.60 Å)", "Bi2": "8 La at 3.27 to 3.58 Å"}, "lowest_mixture_of_other_formulas": [{"formula": "LaBi", "space_group": "Fm-3m", "share_of_atoms": 0.5, "formation_energy_eV_per_atom": -1.305, "structure_is_from": "the Materials Project"}, {"formula": "La2Bi", "space_group": "I4/mmm", "share_of_atoms": 0.321, "formation_energy_eV_per_atom": -0.93, "structure_is_from": "the Materials Project"}, {"formula": "La3Ga2", "space_group": "C2/c", "share_of_atoms": 0.179, "formation_energy_eV_per_atom": -0.59, "structure_is_by_analogy": true}], "energy_above_that_mixture_meV_per_atom": 19}, "structure": {"cell": {"a": 9.748, "c": 9.875}, "sites": [["La", "8g", 0.0699, 0.1773, 0.2974], ["La", "8g", 0.0708, 0.3052, 0.9483], ["Ga", "2a", 0, 0, 0], ["Bi", "2c", 0, 0.5, 0.25], ["Bi", "8g", 0.1193, 0.2518, 0.6221]], "relaxed_in": "r²SCAN+rVV10", "before_relaxation": {"source": "a calculated one from the Alexandria database", "space_group": "I-4", "cell": {"a": 9.79, "c": 9.905}, "sites": [["La", "8g", 0.0706, 0.1758, 0.2974], ["La", "8g", 0.0716, 0.3079, 0.948], ["Ga", "2a", 0, 0, 0], ["Bi", "2c", 0, 0.5, 0.25], ["Bi", "8g", 0.1201, 0.2519, 0.6218]]}}, "notes_on_the_results": {"notes": ["The values with spin–orbit coupling rest on a further run, with no atom moved and the spins started along c. All the others leave it out. In our tests on six compounds, our DFT code and VASP differed by 0.01 eV per atom on average in the coupling's effect on the formation energy. The coupling's change in the states at the Fermi level is only rough, above all near a band's edge, since its tetrahedra aren't corrected for the bands' curvature.", "DFT often gives a metal weak moments that the real one lacks, so this one's may not be real."]}, "run_times": {"relaxation_and_ground_state": ["The learned potential PET-MAD, first guess at the structure, which DFT may not use (14 atoms): 19 s on 4 vCPUs (AMD EPYC).", "Our DFT code, r²SCAN+rVV10 single point (14 atoms, 3×3×3 k-mesh, spin-polarised): 37 s on 4 vCPUs (AMD EPYC).", "Our DFT code, r²SCAN+rVV10 single point, 12 runs: from 12 s (14 atoms, 96 k-points, light settings) to 2.2 min (14 atoms, 96 k-points, spin-polarised, light settings) on 16 vCPUs (AMD EPYC), summing to 10 min.", "Our DFT code, r²SCAN+rVV10 relaxation, 2 runs (14 atoms, 96 k-points, 5 steps): 23 s and 54 s (spin-polarised) on 16 vCPUs (AMD EPYC).", "Our DFT code, r²SCAN+rVV10 single point with band energies, 3 runs (14 atoms, 192 k-points, spin-polarised): from 51 s (bands at 8 k-points) to 99 s (bands at 89 k-points) on 16 vCPUs (AMD EPYC), summing to 3.5 min.", "Our DFT code, r²SCAN+rVV10 single point with density of states (14 atoms, 45 k-points, 360-point k-mesh for the density of states, spin-polarised): 31 s on 16 vCPUs (AMD EPYC).", "Our DFT code, r²SCAN+rVV10+SOC single point with density of states (14 atoms, 45 k-points, 360-point k-mesh for the density of states): 3.4 min on 16 vCPUs (Intel Xeon).", "Together these used 5.1 vCPU-hours."]}}